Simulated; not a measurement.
{"formula": "MnCoRhSb", "space_group": "F-43m", "property": "magnetocrystalline anisotropy and orbital moments", "method": {"name": "r²SCAN with spin–orbit coupling, by second variation with a local stand-in for r²SCAN's exchange–correlation kernel in the spins' response", "program": "dft", "known_error": "We haven't tested its orbital moments against measurements."}, "notes": ["Orbital moments are means over a site's atoms, within atomic spheres, in second variation, and positive where parallel to the atom's spin.", "The finest k-mesh has 729 points, with 45 empty bands and a smearing of 0.1 eV.", "The remaining notes are on the crystal's structure and ground state.", "r²SCAN puts the magnetic metals Cr, Fe and Co too low in energy beside many of their compounds, so one that has been made can seem unstable, most of all where that element is among its competing phases.", "r²SCAN can give a metal moments that are too large, or that the real one lacks, and can choose the wrong order."], "structure": {"cell": {"a": 6.168}, "sites": [["Mn", "4a", 0, 0, 0], ["Co", "4c", 0.25, 0.25, 0.25], ["Rh", "4d", 0.75, 0.75, 0.75], ["Sb", "4b", 0.5, 0.5, 0.5]], "relaxed_in": "r²SCAN", "starting_structure": "a calculated one from the Open Quantum Materials Database"}, "values": {"anisotropy_constant_MJ_per_m3": null, "spin_magnetisation_T": 1.19, "orbital_moments_μB": {"spins along a": {"Mn": 0.018, "Co": 0.049, "Rh": 0.019}}}, "measured": ["Measured on CoRhMnSb (alloy, F-43m): saturation moment per atom 1.375 μB (5 K, SQUID magnetometry)."], "ground_state": {"method": "r²SCAN", "program": "dft", "energy_above_hull_meV_per_atom": 49, "magnetic_order": "ferromagnetic"}, "notes_on_the_results": {"notes": ["Spin–orbit coupling is added to the collinear state by second variation. In r²SCAN the spin moments within atomic spheres are Mn 3.88, Co 1.61, Rh 0.53 μB.", "The crystal and its order are cubic, so to second order in the coupling no direction is favoured. The fourth-order constant that is left isn't calculated. In a metal it is usually some hundredths of a MJ/m³, but can be much more where an atom has a large orbital moment."]}, "run_times": {"this_property": ["r²SCAN single point with force-theorem magnetic anisotropy (4 atoms, 9×9×9 k-mesh, spin-polarised): 31 s on 4 vCPUs (AMD EPYC)."]}}